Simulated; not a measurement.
{"formula": "Rb4CaNp3O12", "space_group": "Im-3m", "property": "refractive index and optical absorption", "method": {"name": "r²SCAN by independent particles, moved to HSE06's gap, without excitons, local fields, phonons or spin–orbit coupling", "program": "dft", "known_error": "We have no test on magnets, and in our tests on 54 other crystals with direct gaps over 1.2 eV, it missed the refractive index measured below the gap by 3% on average."}, "notes": ["Spin–orbit coupling, which is left out, splits a partly filled f shell, and may change the gap and this spectrum markedly.", "The onsets share the error of HSE06's gap. We have no test on such magnets, and in our tests on four magnetic dioxides of actinides HSE06 missed the measured gap by 0.3 eV on average.", "The remaining notes are on the crystal's structure and ground state.", "A partly filled 5f shell has several states in r²SCAN, and a calculation can end in one that is up to 0.1 eV per atom above the lowest, with another gap and another ranking of the magnetic orders.", "The ground state's moments on neptunium are the spins alone, without the orbital moments that spin–orbit coupling brings. The real moments on neptunium, and their order, may be quite different, or they may vanish.", "r²SCAN puts the filled 5f levels of neptunium too high and the empty ones too low, so the real gap may be much wider than r²SCAN's, as it was by 1.5 to 2 eV in our tests of three dioxides.", "With spin–orbit coupling a gap in r²SCAN is usually too narrow, so it needn't be nearer the real one than the gap without.", "r²SCAN can choose the wrong magnetic order, or give one to a crystal that really has none."], "caution": "Some of these results are doubtful; see the notes after them.", "structure": {"cell": {"a": 8.618}, "sites": [["Rb", "8c", 0.25, 0.25, 0.25], ["Ca", "2a", 0, 0, 0], ["Np", "6b", 0, 0.5, 0.5], ["O", "12d", 0.25, 0, 0.5], ["O", "12e", 0.2763, 0, 0]], "relaxed_in": "r²SCAN", "starting_structure": "a calculated one from the Alexandria database"}, "values": {"refractive_index_at_long_wavelengths": 2.02, "electronic_permittivity": 4.09, "refractive_index_at_589_nm": 2.08, "abbe_number": 22, "onset_of_direct_absorption_at_1_per_μm_eV": 4.2, "onset_above_band_gap_eV": 0.62, "onset_of_direct_absorption_at_10_per_μm_eV": 4.38, "direct_absorption_at_589_nm_per_μm": 0, "efficiency_of_an_ideal_solar_cell_0.5_μm_thick_by_direct_absorption_percent": 0.0}, "ground_state": {"method": "r²SCAN", "program": "dft", "energy_above_hull_meV_per_atom": 0, "magnetic_order": "antiferromagnetic"}, "notes_on_the_results": {"notes": ["Every transition is moved up by 1.86 eV, which makes the least direct gap 3.58 eV, as in HSE06. That is also its band gap, to within 0.02 eV. The calculated cell, of 40 atoms, is nearly 8 copies of a smaller one, whose bands it folds together, so the least direct gap here may be an indirect gap of that smaller cell.", "The transition across r²SCAN's least direct gap is forbidden or nearly so: its Kane energy 2|p|²/m is under 0.01 eV. The first transition at that point whose mean Kane energy is 1 eV or more lies 0.81 eV higher.", "Direct absorption that is under 1 per μm, but can still matter in a thick piece, begins at the least direct gap of 3.58 eV.", "Up to 11 eV, the mean ε₂, smoothed by 0.1 eV, has 6 peaks, of which the lowest in energy and the most prominent are 4.0 at 4.6 eV, 3.7 at 5.3 eV, 3.9 at 7.0 eV and 3.1 at 10.6 eV.", "The shift exceeds the gap that it corrects, so the strength of the absorption near the edge is uncertain. Where that absorption is strong, the index is uncertain too, even at long wavelengths. In a magnet one shift for all transitions is crude, and those within an ion's own shell, which colour many such crystals, are missing. With Np, spin–orbit coupling could lower the edge by anything from almost nothing to about 1.2 eV, and no value from this spectrum is corrected for that. If p, d or f levels of Np form a band edge, spin–orbit coupling mixes them, which can brighten a weak or forbidden transition, though not one that parity forbids. r²SCAN misplaces the f levels of Np, so the transitions from or to them are unreliable.", "The remaining notes are on the crystal's structure and ground state.", "The ground state's band edges weren't searched for again with spin–orbit coupling, so its gap with that may be too wide."]}, "run_times": {"this_property": ["HSE06 single point with band energies, 2 runs (40 atoms, 3×3×3 k-mesh, bands at 3 k-points, spin-polarised): 7.3 to 7.4 min each on 32 vCPUs (Intel Xeon).", "PBEsol+U single point, 2 runs (40 atoms, 4 k-points, spin-polarised): 12 to 28 s each on 4 vCPUs (Intel Xeon).", "PBEsol+U search for the lowest filling of the orbitals (40 atoms, 4 k-points, spin-polarised, light settings): 16 s on 4 vCPUs (Intel Xeon).", "r²SCAN single point with independent-particle optics, 2 runs (40 atoms, 54 k-points, spin-polarised): 58 s (1 k-point for the optics, 141 empty bands) and 25 min (213 empty bands, k·p interpolation between the k-points) on 16 vCPUs (Intel Xeon).", "Together these used 15 vCPU-hours."]}}